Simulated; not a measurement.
{"formula": "TlPt2Se3", "space_group": "P-3m1", "property": "point defect", "of": {"defect": "N on Se's site"}, "method": {"name": "HSE06 supercell at one k-point, with the atoms held where r²SCAN left them after a search in PBEsol, and corrected for its size", "program": "VASP 6.6.1, with our DFT code for the band gap and the permittivities, and pydefect 0.10.1 for the correction"}, "notes": ["Charges from +1 to −1 were calculated, in a supercell of 48 atoms whose images lie 9.6 Å apart. There, at one mean-value k-point, away from Γ, VASP relaxed nine defect structures with PBEsol, and then, with r²SCAN, the best at each charge that the defect held. A relaxation stops, often at its first step in the second functional, once it is predicted to gain under 4 meV more in the first or 8 meV in the second, and that gain is counted. One that runs out of steps may have up to 50 meV left. The size correction (after Kumagai and Oba) uses a static permittivity of 18 to 20 by axis."], "caution": "Some of these results are doubtful; see the notes after them.", "values": {"host_band_gap_eV": 0.99, "stable_charges": [0], "further_charges_may_be_stable": true, "transition_levels": []}, "structure": {"cell": {"a": 7.465, "c": 6.019}, "sites": [["Tl", "2d", "1/3", "2/3", 0.3448], ["Pt", "1a", 0, 0, 0], ["Pt", "3e", 0.5, 0, 0], ["Se", "6i", 0.1695, 0.8305, 0.7916]], "relaxed_in": "r²SCAN", "starting_structure": "a calculated one from the Materials Project"}, "ground_state": {"method": "r²SCAN", "program": "our DFT code", "energy_above_hull_meV_per_atom": 0, "magnetic_order": "none"}, "notes_on_the_results": {"notes": ["VASP then ran HSE06 on three of the defect's structures and on the perfect cell, with the atoms held. Those are the states that were stable in r²SCAN or might become so, and the hybrid hasn't tested any other charge. The valence-band top is the perfect cell's highest level, moved by r²SCAN's step from its k-point to the true top, and the gap of 1.0 eV is HSE06's by our DFT code. These values leave out spin–orbit coupling, which narrows the ground state's gap by 0.03 eV.", "The defect is neutral at every Fermi level, with no level found in the gap. No positive state was found to be stable in the gap (though the crossing (+1/0) lies only 0.19 eV inside the valence band). No negative state was found to be stable in the gap (though the crossing (0/−1) lies only 0.03 eV inside the conduction band).", "Counting from the valence-band top, the study from r²SCAN's energies, in the same gap, has (0/−1) at 0.79 eV.", "At a charge of 0, with one unpaired electron and 67% of the atoms' spin on one N, it has 3 Pt at 2.03 to 2.14 Å, where Se had 3 Pt at 2.48 to 2.53 Å, and lies 0.8 Å off the site.", "In our runs such a defect very seldom keeps an odd electron at every Fermi level, so another stable charge and its level may well have been missed. Only the nearest neighbours are listed, so longer bonds may be left out.", "The remaining notes are on the crystal's structure and ground state.", "Without spin–orbit coupling, a narrow gap in r²SCAN of a compound of Sb, Te, Hg or Tl can be too wide as well as too narrow."], "on_the_method": {"known_error": "Only two deep acceptors' levels were checked, which were 0.06 and 0.13 eV deeper than measured."}}, "run_times": {"this_property": ["Our DFT code, r²SCAN single point, 2 runs (12 atoms): 5 s (36 k-points) and 16 s (150 k-points) on 4 vCPUs.", "Our DFT code, HSE06 single point with band energies (12 atoms, 80 k-points, bands at 7 k-points): 3.2 min on 16 vCPUs (AMD EPYC).", "Our DFT code, HSE06 single point (12 atoms, 80 k-points): 78 s on 16 vCPUs (AMD EPYC).", "Our DFT code, r²SCAN single point with band energies (12 atoms, 80 k-points, bands at 4 k-points): 11 s on 4 vCPUs (AMD EPYC).", "Our DFT code, r²SCAN DFPT Γ-point phonons, permittivity and Born charges with their ground state (12 atoms, 5×5×5 k-mesh, 175-point k-mesh for the density and further k-points of its own for the field's response): 99 s on 16 vCPUs (AMD EPYC).", "pydefect, finite-size charge corrections, 10 runs: 2 to 3 s each on 4 vCPUs, summing to 22 s.", "Its runs, timed or not, include those on the perfect crystal, and the semilocal search for the defect's structures."]}}